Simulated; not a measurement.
{"formula": "Ca2NiTa2O8", "space_group": "C2/c", "property": "magnetic ordering temperature, exchange couplings and magnons", "method": {"name": "r²SCAN+U (U = 2.4 eV on Ni) fit to collinear orders' energies, with a classical Monte Carlo", "program": "The DFT code and UppASD 6.0.2", "known_error": "On oxides and fluorides with a U it was mostly too low, and came within a quarter of the measured ordering temperature for 7 of 9 in our first test but only 1 of 11 in a second, where it gave 0.1 to 2 times the measured one, and it was far too high for a ferromagnetic iodide."}, "notes": ["These values belong to the calculated collinear order, which may well not be the real one, and another order would have others.", "The couplings are from the energies of collinear orders, with the relaxed crystal held. 13 runs were made, in cells of up to 52 atoms. The k-meshes have 16 to 36 points.", "The model leaves out anisotropy, which can hold a collinear order against a small gain.", "The Curie–Weiss temperature is much rougher than an ordering temperature, and can have the wrong sign where couplings compete.", "A coupling's neighbours are the number of such pairs that an atom of its first site has, on average.", "With the same couplings, quantum spins S would have mean-field and Curie–Weiss temperatures (S + 1)/S times as large as these classical ones.", "With a U the couplings and magnons may still be too strong. Classical spins order too low, which can hide that in the temperature.", "The values leave out spin–orbit coupling.", "The remaining notes are on the crystal's structure and ground state.", "In our tests on oxides of divalent Mn or Ni, the gap in r²SCAN with a U was mostly too narrow, by up to 1.8 eV.", "r²SCAN+U can choose the wrong magnetic order, or give one to a crystal that really has none."], "caution": "Some of these results are doubtful; see the notes after them.", "structure": {"cell": {"a": 18.659, "b": 6.214, "c": 5.414, "beta": 91.31}, "sites": [["Ca", "8f", 0.2072, 0.1857, 0.2439], ["Ni", "4e", 0, 0.1321, 0.25], ["Ta", "8f", 0.1096, 0.347, 0.7592], ["O", "8f", 0.056, 0.1413, 0.5856], ["O", "8f", 0.068, 0.3712, 0.0966], ["O", "8f", 0.1804, 0.4443, 0.5078], ["O", "8f", 0.1837, 0.1488, 0.8433]], "relaxed_in": "r²SCAN+U (U = 2.4 eV on Ni)", "starting_structure": "a calculated one from the Materials Project"}, "values": {"curie_temperature_K": null, "mean_field_temperature_K": null, "curie_weiss_temperature_K": 8.0, "model_keeps_the_order": false, "magnon_bandwidth_meV": null, "mean_spins_with_what_they_induce_μB": {"Ni": 2.0}, "chief_couplings": [{"pair": "Ni–Ni", "distance_Å": 3.17, "neighbours": 2, "J_meV": 1.13}, {"pair": "Ni–Ni", "distance_Å": 5.31, "neighbours": 2, "J_meV": -0.03}, {"pair": "Ni–Ni", "distance_Å": 5.41, "neighbours": 2, "J_meV": -0.04}, {"pair": "Ni–Ni", "distance_Å": 6.21, "neighbours": 2, "J_meV": -0.02}]}, "ground_state": {"method": "r²SCAN+U", "program": "dft", "energy_above_hull_meV_per_atom": 123, "magnetic_order": "ferromagnetic", "kind_of_order_is_decided_in_this_method": false}, "notes_on_the_results": {"notes": ["They are fitted to E = −Σ J e·e over pairs of unit vectors, so a positive J favours parallel spins. There are 5 couplings, out to 9.8 Å, which take in those of longer bonds. Of the couplings, 1 is too small to tell from none, and taken as none. The fit misses the energies by 0.00 meV per spin, where those energies span 2.3 meV per spin. One of the orders lies 0.10 meV per spin below the calculated order.", "All of one atom's couplings add up to: Ni +2.07 meV.", "Cooled in UppASD, the model ends in a spiral or canted state, 0.10 meV per spin below this order. That gain is 8.8% of the cooled state's energy. In that state the Ni–Ni pairs at 5.31 Å that are parallel in this order have a mean cosine of −1.00, and the Ni–Ni pairs at 6.21 Å that are parallel in this order have a mean cosine of −1.00.", "In a classical Monte Carlo (UppASD) the cooled state orders at 1.6 K, against 8.8 K in mean field. Since that state isn't the collinear order that was calculated, neither of its temperatures is given as a value. In one direction its order has next to no stiffness, since its layers or chains are hardly coupled or since couplings cancel, and a lone layer or chain of such spins never quite orders. So the Monte Carlo's figure is only an estimate: the temperature at which the order spreads across the finite sample that was simulated, or across one of its layers. Whether and where the real crystal orders would depend on its anisotropy and on quantum fluctuations, which are left out.", "The remaining notes are on the crystal's structure and ground state.", "The magnetic order is undecided, since the lowest states are too close to rank with confidence.", "The gap depends on the order: in r²SCAN+U and on the same k-points, another state, with opposed spins and no net moment, has a gap that is 0.14 eV wider."]}, "run_times": {"this_property": ["r²SCAN+U single point, 13 runs (spin-polarised): from 11 s (26 atoms, 36 k-points) to 1.7 min (52 atoms, 16 k-points) on 16 vCPUs, summing to 7.0 min.", "UppASD, classical Heisenberg Monte Carlo temperature scan with the model's ground state (2 spins and 8 couplings per cell, supercells of some thousands of spins): 36 s on 16 vCPUs (AMD EPYC).", "Together these used 2.0 vCPU-hours."]}}